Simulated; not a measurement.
{"material": "amorphous Zr₅₄Y₄₆ oxynitride with 5% N", "nominal_atomic_percent": {"N": 3.17, "O": 60.16, "Y": 16.87, "Zr": 19.8}, "how_its_cells_were_made": "The learned potential PET-MAD-S 1.6 cooled 6 melts of about 101 atoms (starting temperature 3900 to 4400 K) at 90 to 820 K/ps, with its pressure corrected to DFT's, to 45% of their starting temperature, and then to 300 K in a few ps. VASP, in r²SCAN+rVV10 without spin, then relaxed each glass's atoms and volume at 0 K. Springs kept the hot anions from pairing. So fast a quench leaves more disorder than a real glass has, and the composition may really crystallise or unmix.", "cell": "Number 3 of 6. One cell's values scatter about the glass's.", "atoms_in_the_cell": {"N": 3, "O": 61, "Y": 17, "Zr": 20}, "structure": {"method": "A learned potential's quench, last relaxed in r²SCAN+rVV10 by our DFT code.", "cubic_cell_side_angstrom": 11.213, "positions_angstrom": {"N": [[7.11, 0.34, 11.15], [9.08, 1.65, 9.02], [7.52, 4.11, 5.07]], "O": [[8.04, 8.97, 4.63], [10.83, 4.21, 4.13], [8.17, 0.89, 2.58], [4.15, 3.28, 9.54], [11.09, 6.57, 11.2], [7.68, 9.06, 1.7], [2.63, 2.56, 4.47], [4.51, 11.06, 2.42], [9.27, 2.12, 5.48], [11.0, 10.08, 6.39], [10.23, 7.38, 8.25], [2.56, 7.0, 0.55], [6.77, 2.69, 7.83], [0.61, 1.14, 5.58], [6.1, 10.99, 8.33], [1.28, 9.85, 0.02], [10.5, 6.64, 2.59], [4.97, 5.23, 4.07], [0.44, 4.17, 1.45], [9.22, 9.98, 10.35], [2.35, 10.01, 5.17], [8.46, 6.56, 0.58], [8.55, 10.38, 7.36], [2.1, 7.53, 3.24], [5.0, 7.74, 2.76], [8.39, 3.97, 2.07], [7.25, 7.94, 9.79], [5.02, 6.31, 10.07], [10.27, 9.61, 1.88], [1.28, 1.18, 10.81], [3.07, 0.62, 7.45], [4.82, 8.97, 5.37], [9.72, 3.96, 10.54], [3.69, 0.68, 10.1], [6.96, 3.71, 10.56], [6.21, 2.74, 3.06], [2.05, 4.99, 3.67], [5.09, 5.97, 6.57], [0.16, 1.1, 3.12], [7.67, 6.59, 3.34], [2.06, 6.18, 9.25], [7.15, 5.2, 8.11], [5.71, 5.37, 1.4], [1.84, 6.7, 6.05], [10.17, 1.04, 0.52], [0.57, 1.42, 8.32], [4.63, 8.84, 11.14], [2.28, 1.92, 1.78], [10.32, 6.18, 5.75], [9.85, 4.18, 7.64], [1.52, 3.98, 6.76], [1.32, 3.56, 10.04], [4.55, 8.13, 8.21], [7.19, 7.91, 6.78], [1.62, 10.12, 2.66], [4.32, 3.14, 6.56], [6.38, 0.77, 5.24], [3.23, 4.43, 0.64], [4.87, 2.27, 0.81], [10.79, 8.51, 4.33], [2.19, 8.93, 8.68]], "Y": [[6.57, 10.12, 6.36], [0.88, 8.25, 1.48], [9.56, 8.43, 6.42], [4.2, 1.84, 2.99], [6.37, 7.52, 0.75], [3.63, 9.35, 3.43], [6.1, 7.31, 4.83], [9.43, 7.82, 10.16], [4.85, 1.57, 8.27], [3.61, 6.04, 2.38], [7.17, 2.3, 1.03], [2.98, 8.56, 6.68], [1.84, 10.97, 9.2], [5.02, 10.93, 0.31], [0.44, 5.77, 7.7], [3.21, 4.88, 5.61], [10.12, 0.79, 7.02]], "Zr": [[6.24, 7.06, 8.32], [9.51, 4.21, 5.64], [3.37, 7.8, 9.9], [8.69, 10.74, 1.07], [6.79, 4.79, 3.12], [9.02, 8.21, 3.07], [0.98, 3.02, 3.17], [7.66, 1.83, 4.29], [5.13, 4.48, 10.8], [0.59, 10.51, 4.54], [2.04, 2.06, 6.5], [7.93, 11.14, 9.26], [9.76, 5.16, 1.15], [1.5, 5.33, 11.0], [6.1, 4.16, 6.62], [8.28, 3.61, 8.96], [0.74, 0.22, 1.32], [10.83, 2.22, 10.11], [0.56, 6.41, 4.24], [2.91, 2.43, 11.02]]}}, "density": {"method": "The volume that VASP's r²SCAN+rVV10 gave after the learned potential's quench.", "known_error": "It was 4% from the measured density (root mean square) in 45 oxide glasses and dense films.", "g_per_cm3": 5.13}, "thermal_conductivity": {"method": "Calculated by the harmonic theory of Allen and Feldman, in r²SCAN+rVV10 without spin, by our plane-wave PAW DFT code. That relaxed the cell's atoms again at its volume, to 0.003 eV/Å, and found its force constants by perturbation theory, at 500 eV and Γ. They were interpolated to 4×4×4 wavevectors, with the long-ranged forces of the Born charges. A mode's diffusivity sums its couplings to the others by the heat flux, and we gave that sum's delta function a Gaussian's standard deviation of 1.1 meV, which is four spacings of the lower half of the modes. The modes have Bose–Einstein statistics, and the structure is frozen at every temperature. Anharmonicity, the long free paths of sound waves, any electrons' heat and a film's interfaces are left out.", "known_error": "It usually reads low, and it failed its check on films. For about 55 bulk oxide glasses at room temperature, it gave a median 0.8 of the measured value, and 0.65 to 1.1 for eight in ten. About a quarter of those were measured as diffusivities, which we multiplied by our own heat capacities. For 19 oxide and nitride films the median was 0.8 too, but that range was 0.5 to 1.6, and it predicted the changes between one laboratory's films no better than assuming none. In–Zn and In–Ga–Zn oxides read 0.45 to 0.75, and no oxide of Hf or Zr could be checked. Other temperatures are nearly unchecked, and the cold values can be much lower still, as Si₃N₄'s was at 100 K.", "at_300_k_w_per_m_k": 0.933, "along_x_y_and_z_at_300_k_w_per_m_k": [0.925, 0.893, 0.981], "by_temperature_w_per_m_k": {"100 K": 0.479, "150 K": 0.664, "200 K": 0.79, "250 K": 0.875, "300 K": 0.933, "400 K": 1.0, "500 K": 1.04, "600 K": 1.06}}, "dielectric_response": {"method": "Perturbation theory in r²SCAN+rVV10 by our DFT code, on a shifted 2×2×2 mesh, with the ions' part from the harmonic modes at Γ. One soft mode can dominate that part in a cell.", "known_error": "These weren't themselves checked against measurements. In 356 oxide cells both constants were a median 2% above those of a method in VASP, whose static constant erred by about 25% against measured oxides. That one was 1.6 to 1.8 times too high for five of nine films with much La or Zr, and only 0.4 to 0.6 of the four highest measured constants, those of Nb₂O₅, SrTa₂O₆, LaLuO₃ and a bismuth borate.", "electronic_dielectric_constant": 4.27, "static_dielectric_constant": 17.7, "mean_born_charges_e": {"N": -3.14, "O": -2.51, "Y": 3.8, "Zr": 4.91}}, "notes_on_the_results": {"remarks": ["3 of the 6 melts showed Bragg peaks at first, and ended amorphous only when cooled again, faster."]}, "run_times": ["r²SCAN+rVV10 relaxation, perturbation theory with a field and Allen–Feldman sums in our DFT code (101 atoms): 606 s on 16 vCPUs (AMD EPYC)."]}